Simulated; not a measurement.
{"material": "amorphous Al₆₃Mg₂₇Hf₅Si₅ oxynitride with 29% N", "family": "amorphous high-κ oxides", "design": {"base": "Al", "second": "Hf", "second_percent": 5, "third": "Si", "third_percent": 5, "fourth": "Mg", "fourth_percent": 27, "nitrogen": 29}, "nominal_atomic_percent": {"Al": 28.18, "Hf": 2.24, "Mg": 12.08, "N": 16.03, "O": 39.24, "Si": 2.24}, "method": "One cell of this glass, which learned potentials quenched from the melt and DFT then relaxed. One cell's values scatter about the glass's. Springs kept the hot anions from pairing. So fast a quench leaves more disorder than a real glass has, and the composition may really crystallise or unmix. VASP then calculated the cells in r²SCAN+rVV10 at one k-point, without spin. A cell counts as relaxed if no force is over 0.15 eV/Å. A learned potential proposes how the ions follow a strain or a field, and directions in which it slides are pinned. That can leave one cell's modulus a fifth too high. The moduli are Voigt's averages, an upper bound. Neighbours are counted within 1.32 times the cation's usual distance to its three nearest anions, and their means are over the cations. The mean bond length averages each kind of bond's median. The formation energy is from the elements' crystals and molecules, whose runs had their own cutoff and k-meshes, with no correction. The electrons' responses are plain r²SCAN's. The spectrum is of independent electrons on a finer mesh, with the empty bands raised by HSE06's shift. Tauc's line is fitted where α is 30,000 to 200,000 per cm, and no gap is given where it ends well below the cells' lowest transitions. The index is at 633 nm, from ε∞ in a finite field, with that spectrum's dispersion.", "check_against_measurements": {"summary": "Against measurements on dense films and bulk glasses of oxides and oxynitrides, this method's mean error, and its root-mean-square error in a change, were: density 1% low and 5% (45 cases); Young's modulus 18% low and 21% (29 cases); index 1% high and 3% (34 cases); dielectric constant κ 3% low and 37% (76 cases); Tauc gap 13% low and 23% (31 cases, and 1 with no value). Over amorphous materials of all sorts, they were 1% high and 2% for 50 bond lengths, and 1% high and 13% for 53 coordination numbers. No formation energy or thermal conductivity was compared.", "properties": {"density": {"bar": "met", "least_change_taken_as_resolved": "12%"}, "Young's modulus": {"bar": "missed, with an error in a change of 21% (23% among films), against a bar of 11% and 64% for predicting no change", "least_change_taken_as_resolved": "26%"}, "refractive index": {"bar": "missed, with an error in a change of 4.1% among films, against a bar of 3.5% and 19% for predicting no change", "least_change_taken_as_resolved": "7%"}, "dielectric constant κ": {"bar": "missed, with an error in a change of 37% (45% among films), against a bar of 15% and 90% for predicting no change", "least_change_taken_as_resolved": "57%"}, "Tauc gap": {"bar": "missed, with an error in a change of 23%, against a bar of 9% and 39% for predicting no change", "least_change_taken_as_resolved": "26%"}, "mean bond length": {"bar": "missed, with an error in a change of 2.7% among films, against a bar of 2% and 22% for predicting no change", "least_change_taken_as_resolved": "4%"}, "mean coordination number": {"bar": "missed, with an error in a change of 13% (15% among films), against a bar of 10% and 69% for predicting no change", "least_change_taken_as_resolved": "17%"}}}, "atoms_in_the_cell": {"Al": 27, "Hf": 2, "Mg": 12, "N": 15, "O": 38, "Si": 2}, "density_g_per_cm3": 3.302, "youngs_modulus_gpa": 150.487, "mean_coordination": 4.233, "mean_bond_length_angstrom": 1.911, "formation_energy_ev_per_atom": -2.569, "bulk_modulus_gpa": 122.387, "shear_modulus_gpa": 58.1, "failures": [], "structure_from_the_learned_potential": {"cubic_cell_side_angstrom": 10.412, "positions_angstrom": {"Al": [[0.394, 9.605, 3.328], [8.261, 6.294, 1.495], [4.458, 8.643, 9.574], [6.837, 3.968, 7.778], [1.567, 8.865, 9.454], [2.988, 7.532, 6.922], [3.613, 10.254, 7.067], [8.493, 9.401, 1.523], [8.672, 7.012, 3.956], [2.927, 4.97, 2.584], [2.786, 4.513, 5.479], [9.073, 5.392, 9.221], [6.541, 6.473, 9.255], [3.456, 0.758, 0.453], [8.801, 8.64, 8.708], [6.049, 0.433, 0.68], [0.972, 5.924, 0.643], [1.547, 4.978, 8.244], [1.204, 6.577, 3.839], [1.365, 2.201, 6.816], [4.57, 5.407, 7.047], [6.738, 0.642, 8.075], [5.286, 6.605, 1.56], [10.17, 1.743, 1.477], [4.379, 7.012, 4.326], [5.013, 2.752, 2.271], [7.444, 2.838, 0.119]], "Hf": [[8.871, 6.179, 6.479], [5.464, 10.224, 3.45]], "Mg": [[0.475, 10.06, 6.761], [8.183, 9.702, 5.473], [6.307, 8.309, 6.897], [0.025, 1.701, 4.605], [5.474, 2.089, 5.503], [2.457, 2.031, 3.692], [9.979, 4.218, 3.541], [8.553, 2.739, 6.213], [7.683, 1.757, 3.206], [4.382, 4.267, 10.187], [6.741, 4.729, 4.217], [2.67, 8.433, 1.647]], "N": [[4.02, 0.55, 5.129], [2.701, 5.71, 7.081], [4.56, 0.975, 1.944], [10.154, 6.19, 4.793], [5.512, 4.996, 8.531], [4.04, 8.68, 3.605], [7.792, 7.688, 5.433], [3.078, 8.706, 8.324], [8.213, 6.836, 8.437], [1.842, 4.713, 10.053], [7.028, 10.279, 2.088], [6.755, 6.251, 0.604], [7.637, 4.623, 6.257], [2.896, 5.899, 4.198], [1.686, 3.091, 5.289]], "O": [[5.346, 10.247, 7.372], [4.546, 4.089, 5.85], [3.196, 2.392, 10.228], [6.082, 2.913, 3.653], [9.924, 10.408, 2.01], [5.731, 7.89, 8.703], [9.998, 9.998, 4.839], [3.464, 3.357, 2.776], [0.626, 2.417, 2.816], [2.116, 0.695, 7.291], [10.118, 1.584, 6.629], [1.874, 0.111, 3.68], [4.427, 8.01, 0.823], [6.979, 1.265, 9.76], [0.532, 2.128, 10.387], [1.197, 8.108, 3.003], [5.633, 6.305, 3.337], [9.612, 5.725, 0.451], [1.447, 7.523, 0.196], [0.133, 8.955, 8.365], [7.911, 9.765, 7.539], [8.284, 5.425, 3.053], [6.861, 0.548, 4.766], [5.851, 3.247, 0.791], [1.667, 3.171, 8.202], [4.777, 10.348, 9.966], [2.185, 9.984, 0.36], [4.696, 7.114, 6.154], [8.761, 7.844, 2.382], [10.275, 5.278, 7.938], [8.035, 3.901, 9.208], [3.962, 5.468, 1.294], [8.874, 2.763, 4.337], [8.531, 2.427, 1.422], [1.163, 5.409, 2.348], [2.356, 8.807, 5.769], [8.434, 9.125, 10.28], [6.79, 2.228, 7.201]], "Si": [[3.041, 9.713, 4.536], [1.729, 3.034, 9.865]]}}, "structure_relaxed_by_dft": {"cubic_cell_side_angstrom": 10.423, "positions_angstrom": {"Al": [[0.383, 9.593, 3.431], [8.249, 6.322, 1.495], [4.436, 8.595, 9.658], [6.85, 3.932, 7.77], [1.492, 8.848, 9.556], [3.046, 7.51, 6.98], [3.461, 10.092, 7.346], [8.517, 9.429, 1.547], [8.675, 6.998, 3.97], [2.941, 4.972, 2.577], [2.784, 4.526, 5.474], [9.067, 5.395, 9.233], [6.526, 6.462, 9.255], [3.464, 0.774, 0.415], [8.763, 8.632, 8.728], [6.044, 0.429, 0.628], [0.935, 5.917, 0.674], [1.534, 4.996, 8.257], [1.196, 6.564, 3.845], [1.366, 2.234, 6.818], [4.588, 5.38, 7.042], [6.621, 0.617, 8.03], [5.286, 6.605, 1.576], [10.233, 1.725, 1.478], [4.385, 7.047, 4.341], [5.053, 2.748, 2.236], [7.478, 2.81, 0.087]], "Hf": [[8.858, 6.149, 6.484], [5.493, 10.298, 3.436]], "Mg": [[0.345, 10.174, 6.871], [8.167, 9.663, 5.482], [6.28, 8.29, 6.898], [0.106, 1.723, 4.582], [5.449, 2.174, 5.444], [2.555, 2.034, 3.72], [10.002, 4.209, 3.508], [8.504, 2.666, 6.134], [7.742, 1.746, 3.157], [4.442, 4.259, 10.198], [6.76, 4.731, 4.185], [2.657, 8.476, 1.705]], "N": [[4.082, 0.82, 4.774], [2.71, 5.706, 7.087], [4.618, 0.989, 1.831], [10.158, 6.185, 4.805], [5.532, 4.979, 8.524], [4.071, 8.74, 3.656], [7.767, 7.656, 5.444], [3.008, 8.608, 8.465], [8.192, 6.835, 8.434], [1.796, 4.718, 10.073], [7.059, 10.351, 2.036], [6.742, 6.275, 0.597], [7.64, 4.578, 6.234], [2.903, 5.921, 4.197], [1.69, 3.107, 5.282]], "O": [[5.214, 10.228, 7.274], [4.542, 4.091, 5.829], [3.23, 2.413, 10.181], [6.142, 2.912, 3.606], [9.95, 10.42, 2.097], [5.676, 7.87, 8.712], [10.004, 9.944, 4.952], [3.515, 3.373, 2.76], [0.7, 2.434, 2.784], [2.091, 0.714, 7.319], [10.121, 1.631, 6.63], [1.814, 0.128, 3.832], [4.414, 8.029, 0.896], [6.943, 1.265, 9.703], [0.589, 2.07, 10.384], [1.22, 8.125, 3.071], [5.622, 6.312, 3.344], [9.593, 5.741, 0.453], [1.402, 7.535, 0.296], [0.096, 8.966, 8.405], [7.828, 9.741, 7.56], [8.294, 5.433, 3.045], [6.938, 0.538, 4.747], [5.904, 3.267, 0.77], [1.669, 3.197, 8.202], [4.761, 10.327, 9.901], [2.186, 10.001, 0.381], [4.713, 7.084, 6.179], [8.749, 7.863, 2.411], [10.277, 5.325, 7.948], [8.051, 3.891, 9.191], [3.961, 5.479, 1.273], [8.936, 2.737, 4.286], [8.6, 2.416, 1.368], [1.159, 5.401, 2.37], [2.69, 8.996, 5.941], [8.492, 9.102, 10.321], [6.729, 2.205, 7.17]], "Si": [[3.141, 9.867, 4.564], [1.742, 3.042, 9.861]]}}, "run_times": ["melt and quench on the learned potential PET-MAD-S 1.6 (with VASP's single points, to correct its pressure), 6 runs (96 to 101 atoms): 5,374 to 10,813 s each on 4 vCPUs (AMD EPYC).", "r²SCAN+rVV10 relaxation in VASP, 6 runs (96 to 101 atoms): 194 to 459 s each on 16 vCPUs (AMD EPYC, Intel Xeon).", "r²SCAN response to a field in VASP, 4 runs (98 to 101 atoms): 695 to 4,476 s each on 16 vCPUs (AMD EPYC).", "r²SCAN+rVV10 force constants in VASP, 4 runs (98 to 101 atoms): 420 to 721 s each on 16 vCPUs (AMD EPYC).", "r²SCAN+rVV10 elastic constants in VASP, 5 runs (96 to 101 atoms): 513 to 756 s each on 16 vCPUs (AMD EPYC, Intel Xeon).", "HSE06 levels in VASP, 4 runs (98 to 101 atoms): 77 to 143 s each on 16 vCPUs (AMD EPYC, Intel Xeon).", "r²SCAN optical spectrum in VASP, 4 runs (98 to 101 atoms): 317 to 679 s each on 16 vCPUs (AMD EPYC).", "r²SCAN+rVV10 elastic constants in VASP, with no result: 838 s on 16 vCPUs (AMD EPYC)."]}